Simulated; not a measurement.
{"formula": "LiPrGe2", "space_group": "Pnma", "property": "surface energy and work function", "of": {"face": "(1 0 0)", "termination": "Li, with Pr at 1.03 Å beneath it as cut"}, "method": {"name": "r²SCAN on a slab", "program": "our DFT code", "known_error": "In our r²SCAN tests, work functions were 0.2 eV too low on average and up to 0.7 (37 faces of 16 crystals), and five elements' mean surface energies within 21% of measurement; compounds' are untested."}, "notes": ["The surface stress is rough: in our test on one face of a metal, it went from 0.8 to 1.9 N/m with the mesh and the thickness.", "The cut parts a slightly buckled plane of atoms, and a face that ends in the whole plane can have very different values.", "The cut breaks 14.0 Pr–Ge (3.11 to 3.37 Å), 9.4 Li–Ge (2.59 to 2.64 Å), 9.4 Li–Pr (3.53 Å) and 4.7 Li–Li (3.10 Å) bonds per nm², for the two new faces together.", "The slab is bare and stoichiometric. A learned potential (PET-OMat) chose its cut and starting positions, from which r²SCAN relaxed it. A reconstruction may have been missed, and no other thickness was tried.", "The remaining notes are on the crystal's structure and ground state.", "Pr is calculated as trivalent, with its 4f electrons held in the core, so their moment and levels are left out. Its PAW file is pslibrary's, regenerated with an added f projector that was set by agreement with VASP."], "caution": "The crystal's structure or ground state is in some doubt; see the notes after the results.", "structure": {"cell": {"a": 7.866, "b": 3.965, "c": 10.774}, "sites": [["Li", "4c", 0.0081, 0.25, 0.1107], ["Pr", "4c", 0.3611, 0.25, 0.8651], ["Ge", "4c", 0.2795, 0.25, 0.5687], ["Ge", "4c", 0.342, 0.25, 0.1822]], "relaxed_in": "r²SCAN", "starting_structure": "a measured one from the Crystallography Open Database", "slab": {"atoms": 32, "thickness_A": 15.7, "surface_cell": {"a": 3.96, "b": 10.77, "gamma": 90.0}}}, "values": {"surface_energy_J_per_m2": 1.08, "work_function_eV": 3.03, "tensile_surface_stress_averaged_over_directions_N_per_m": 0.2, "outer_atoms_move_out_from_slab_middle_A": {"Li": 0.01}}, "ground_state": {"method": "r²SCAN", "program": "our DFT code", "energy_above_hull_meV_per_atom": 0, "magnetic_order_without_4f_moments": "none"}, "notes_on_the_results": {"notes": ["The remaining notes are on the crystal's structure and ground state.", "Learned potentials relaxed some other structures of this formula and put them higher, and DFT didn't calculate them, so one may still be lower."]}, "run_times": {"this_property": ["The learned potential PET-OMat, first guess at the structure, which DFT may not use (16 atoms): 9 s on 4 vCPUs (Intel Xeon).", "The learned potential PET-OMat, screening and relaxations of candidate slabs, 3 runs (at most 112 atoms): from 48 s (1 face) to 3.6 min (14 faces) on 16 vCPUs (AMD EPYC), summing to 5.4 min.", "Our DFT code, r²SCAN relaxation in a fixed cell, 4 runs (cell with vacuum): from 22 s (16 atoms, 50 k-points, 6 steps) to 72 s (32 atoms, 40 k-points, 6 steps) on 16 vCPUs, summing to 3.0 min.", "Our DFT code, r²SCAN single point, 7 runs: from 18 s (16 atoms, 98 k-points, cell with vacuum) to 83 s (48 atoms, 42 k-points, cell with vacuum) on 16 vCPUs (Intel Xeon), summing to 4.7 min.", "Together these used 3.5 vCPU-hours.", "These runs were for 4 cuts of its faces together."]}}